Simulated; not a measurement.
{"formula": "Mg3In2S6", "space_group": "P3m1", "property": "orbital make-up of the electronic states", "method": {"name": "r²SCAN+rVV10, with Löwdin's projections of the states", "program": "our DFT code", "known_error": "In our tests on 61 crystals, our DFT code and VASP agreed within 0.05 eV on a centre and 1 point on a share nine times in ten, but another choice of orbitals often changes a share by 10 to 60% of itself, and typically moves a centre by 0.1 eV, or by 0.3 for an early metal's d and 0.7 for a metal's p."}, "notes": ["Our DFT code projects the states on free atoms' orbitals, made orthogonal by Löwdin's method, and our own script averages over energy, so counts and shares are approximate.", "A shell's centre is the mean energy of the middle 80% of its filled states, over all its element's atoms, and its marks are the means around their 10% and 90% points. Its count includes its share of the bonds, so a formally empty shell has one too.", "Energies are from the valence-band top, and states are counted down to −17 eV. A shell may have gaps between its marks, so its centre is a mean and needn't be a level. Weight in a distant band can pull a mark far out, and the centre too.", "The shares of the highest filled and the lowest empty state are means over any states that are degenerate with them. Those within 0.3 eV can differ, since a flatter band nearby can outweigh that state.", "The rest of the states lies in shells that aren't named, such as most elements' outer s, or in no orbital, as between the atoms. Most metals' empty p shells aren't projected on, so their neighbours' counts and shares take in part of that weight.", "These states are calculated without spin–orbit coupling, which would split In 5p.", "The remaining notes are on the crystal's structure and ground state.", "The gap in r²SCAN+rVV10 is typically 20 to 30% too narrow, by our tests."], "values": {"filled_shells": {"In 5s": {"electrons_per_atom": 0.9, "centre_eV": -6.21, "lower_mark_eV": -12.9, "upper_mark_eV": -3.7}, "In 5p": {"electrons_per_atom": 1.5, "centre_eV": null, "lower_mark_eV": null, "upper_mark_eV": -1.5}, "S 3p": {"electrons_per_atom": 5.1, "centre_eV": -1.95, "lower_mark_eV": -4.3, "upper_mark_eV": -0.4}}, "shares_within_0.3_eV_of_the_valence_band_top_percent": {"S 3p": 93, "In 5p": 3, "In 5s": 1, "the rest": 4}, "shares_within_0.3_eV_of_the_conduction_band_bottom_percent": {"In 5s": 38, "S 3p": 35, "In 5p": 2, "the rest": 25}, "shares_of_the_highest_filled_state_percent": {"S 3p": 91, "In 5p": 3, "In 5s": 1, "the rest": 4}, "shares_of_the_lowest_empty_state_percent": {"In 5s": 40, "S 3p": 28, "In 5p": 1, "the rest": 30}}, "structure": {"cell": {"a": 4.072, "c": 17.593}, "sites": [["Mg", "1a", 0, 0, 0], ["Mg", "1a", 0, 0, 0.3952], ["Mg", "1b", "1/3", "2/3", 0.5726], ["In", "1b", "1/3", "2/3", 0.1909], ["In", "1c", "2/3", "1/3", 0.7864], ["S", "1a", 0, 0, 0.2218], ["S", "1a", 0, 0, 0.5363], ["S", "1a", 0, 0, 0.8636], ["S", "1b", "1/3", "2/3", 0.0452], ["S", "1b", "1/3", "2/3", 0.3572], ["S", "1b", "1/3", "2/3", 0.7146]], "relaxed_in": "r²SCAN+rVV10", "starting_structure": "a calculated one from the Alexandria database"}, "ground_state": {"method": "r²SCAN+rVV10", "program": "our DFT code", "energy_above_hull_meV_per_atom": 106, "magnetic_order": "none"}, "notes_on_the_results": {"notes": ["Part of In 5p lies far down, among the s bands, which pull its lower mark down to −12.7 eV, and can pull its centre too, which comes out at −5.91 eV, so neither is given as a value."]}, "run_times": {"this_property": ["Our DFT code, r²SCAN+rVV10 single point with density of states (11 atoms, 147 k-points, 1,024-point k-mesh for the density of states): 23 s on 16 vCPUs (AMD EPYC)."]}}